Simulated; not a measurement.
{"formula": "CrTeI", "space_group": "P3m1", "property": "refractive index and optical absorption", "method": {"name": "r²SCAN+rVV10 by independent particles, moved to HSE06's gap, without excitons, local fields, phonons or spin–orbit coupling", "program": "dft", "known_error": "In our test on PbTe, whose gap spin–orbit coupling nearly closes, this method falsely made it a solar cell of 28% efficiency."}, "notes": ["Spin–orbit coupling, which is left out, narrows the band gap by an estimated 0.27 eV, and may move the onsets by as much.", "The onsets share the error of HSE06's gap. In our tests on 44 magnetic insulators of 3d metals, HSE06 missed the measured gap, mostly an edge of absorption, by 0.7 eV on average, and was usually too wide.", "Coordinates of k are in the reciprocal axes of the conventional cell.", "The remaining notes are on the crystal's structure and ground state.", "Without a U, the gap in r²SCAN+rVV10 of a compound with moments on an open d shell can be several times too narrow.", "With spin–orbit coupling a gap in r²SCAN+rVV10 is usually too narrow, so it needn't be nearer the real one than the gap without.", "r²SCAN+rVV10 can choose the wrong magnetic order, or give one to a crystal that really has none."], "caution": "Some of these results are doubtful; see the notes after them.", "values": {"refractive_index_at_long_wavelengths": 2.97, "electronic_permittivity": 8.84, "refractive_index_at_589_nm": 3.58, "refractive_index_at_589_nm_by_polarisation": {"across c": 3.84, "along c": 3.01}, "birefringence_at_long_wavelengths": 0.311, "birefringence_at_589_nm": 0.829, "abbe_number": null, "onset_of_direct_absorption_at_1_per_μm_eV": 1.69, "onset_above_band_gap_eV": 0.78, "onset_of_direct_absorption_at_10_per_μm_eV": 1.87, "direct_absorption_at_589_nm_per_μm": 19, "efficiency_of_an_ideal_solar_cell_0.5_μm_thick_by_direct_absorption_percent": 12.5}, "structure": {"cell": {"a": 3.918, "c": 6.663}, "sites": [["Cr", "1a", 0, 0, 0], ["Te", "1b", "1/3", "2/3", 0.2227], ["I", "1c", "2/3", "1/3", 0.7475]], "relaxed_in": "r²SCAN+rVV10", "starting_structure": "a calculated one from the Alexandria database"}, "ground_state": {"method": "r²SCAN+rVV10", "program": "dft", "energy_above_hull_meV_per_atom": 0, "magnetic_order": "ferromagnetic", "kind_of_order_is_decided_in_this_method": false}, "notes_on_the_results": {"notes": ["Spin–orbit coupling takes much of r²SCAN+rVV10's gap, so this spectrum, which lacks it, may be far from the real one.", "Every transition is moved up by 0.46 eV, which makes the least direct gap 1.68 eV, as in HSE06. The band gap in HSE06 is 0.91 eV, and without phonons nothing is absorbed between the two.", "The transition across r²SCAN+rVV10's least direct gap, at a point near k = (0, 0.25, 0.26), is weak: its Kane energy 2|p|²/m is 0.72 eV, as a mean over polarisations (0.41 across c and 1.3 along c). The first transition at that point whose mean Kane energy is 1 eV or more lies 0.78 eV higher.", "The polarisations' onsets lie close together: their spread, from where one reaches 1 per μm to where all do, is 0.04 eV.", "Up to 9 eV, the mean ε₂, smoothed by 0.1 eV, has peaks of 9.6 at 3.5 eV and 8.8 at 4.4 eV.", "Light of 589 nm lies above the direct gap, so the index there is the real part of a complex one, which we haven't tested and which can change fast with the wavelength. The mean index doesn't rise from 656 nm to 486, where it is 3.98 and 3.75, so it has no Abbe number.", "Sunlight (AM1.5G) offers 52.1 mA/cm² above the band gap of 0.91 eV, of which a film 500 nm thick on a mirror, with no reflection at its front, absorbs 22.6 by direct transitions. With only the radiative loss of a perfect absorber with that gap, a film's efficiency would be 12.5%. With so indirect a gap a real film also absorbs with a phonon's help, as silicon does, and could be far more efficient.", "In a magnet one shift for all transitions is crude, and those within an ion's own shell, which colour many such crystals, are missing. Local fields would lower the index and the absorption most for light polarised perpendicular to its layers. In our tests on four layered semiconductors, that index less the one within the layers was 0.2 to 0.6 too high, so a large birefringence may be half the real one, and a small one many times too small or of the wrong sign. If p, d or f levels of Te and I form a band edge, spin–orbit coupling mixes them, which can brighten a weak or forbidden transition, though not one that parity forbids.", "The remaining notes are on the crystal's structure and ground state.", "The magnetic order is undecided, since the lowest states are too close to rank with confidence.", "The gap depends on the order: in r²SCAN+rVV10 and on the same k-points, another state, with opposed spins and no net moment, has a gap that is 0.38 eV wider."]}, "run_times": {"this_property": ["HSE06 single point with band energies, 2 runs (3 atoms, 108 k-points, bands at 6 k-points, spin-polarised): 32 to 38 s each on 16 vCPUs (Intel Xeon).", "PBEsol+U single point, 6 runs (3 atoms, 36 k-points, spin-polarised): 5 to 9 s each on 4 vCPUs (Intel Xeon), summing to 44 s.", "PBEsol+U search for the lowest filling of the orbitals (3 atoms, 36 k-points, spin-polarised, light settings): 4 s on 4 vCPUs (Intel Xeon).", "r²SCAN+rVV10 single point with independent-particle optics (3 atoms, 450 k-points, 47 bands, k·p interpolation between the k-points, spin-polarised): 67 s on 4 vCPUs (Intel Xeon).", "r²SCAN+rVV10 single point with independent-particle optics (3 atoms, 450 k-points, 1 k-point for the optics, 11 empty bands, spin-polarised): 62 s on 4 vCPUs (Intel Xeon).", "Together these used 30 vCPU-minutes."]}}